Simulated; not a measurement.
{"formula": "MgCr2O4", "space_group": "Cmcm", "property": "the elastic constants, and the bulk, shear and Young's moduli", "method": {"name": "small strains, starting from the crystal as relaxed in BEEF-vdW", "program": "VASP 6.6.1", "run_in": "BEEF-vdW", "as_run": ["VASP strained the relaxed crystal, in BEEF-vdW."], "in_general": "The cell is strained slightly along each independent direction, its atoms are relaxed, and the elastic constants are read from the stresses, in the ground state's own method and magnetic order. The moduli are Hill's means for a dense polycrystal at 0 K. They say how a perfect crystal gives at first, and nothing of when it yields or breaks. Our DFT code, VASP or ABINIT gives the forces and stresses, and our own scripts fit the constants to them. Outside our DFT code they also relax the atoms, and they correct VASP's stress for its cutoff."}, "notes": ["VASP strained the relaxed crystal, in BEEF-vdW."], "values": {"bulk_modulus_in_GPa": 176, "shear_modulus_in_GPa": 91, "Young's_modulus_in_GPa": 233}, "structure": {"cell": {"a": 2.877, "b": 9.606, "c": 9.795}, "sites": [["Mg", "4c", 0, 0.1132, 0.25], ["Cr", "8f", 0, 0.3678, 0.0716], ["O", "4a", 0, 0, 0], ["O", "4c", 0, 0.4623, 0.25], ["O", "8f", 0, 0.2713, 0.614]], "relaxed_in": "BEEF-vdW", "starting_structure": "a calculated one from the Materials Project"}, "notes_on_the_results": {"notes": ["Elastic constants in GPa (atoms relaxed under strains of about 1%, x along a and y in the plane of a and b, averaged over magnetic domains): C₁₁ = 337, C₁₂ = 108, C₁₃ = 70.1, C₂₂ = 323, C₂₃ = 120, C₃₃ = 333, C₄₄ = 113, C₅₅ = 40.4, C₆₆ = 109.", "A polycrystal, by Hill's mean: bulk modulus 176 GPa, shear modulus 90.9 GPa, Young's modulus 233 GPa, Poisson's ratio 0.28."]}, "run_times": {"this_calculation": ["The learned potential PET-OMat, finite-difference Hessian to precondition DFT's relaxation, 9 runs (28 atoms): 10 to 12 s each on 4 vCPUs (AMD EPYC), summing to 1.7 min.", "VASP, BEEF-vdW relaxation in a fixed cell for the elastic constants, 9 runs (28 atoms, 90 k-points, spin-polarised): from 11 min (2 steps) to 43 min (4 steps) on 32 vCPUs, summing to 3.8 h.", "Together these used 123 vCPU-hours."]}}